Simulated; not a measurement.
{"formula": "CaSnO3", "space_group": "R-3", "property": "surface energy and band edges", "of": {"face": "(1 0 -1 4)", "termination": "O, with 2 O at 0.69 Å beneath it as cut"}, "method": {"name": "r²SCAN on a slab, with HSE06 for the band edges that are marked so", "program": "dft", "known_error": "In our tests on ten faces, ionisation energies were on average 0.4 eV off in HSE06 and 0.8 in r²SCAN, and up to 1.1 and 1.7 too low (MgO), and seven faces' affinities 0.3 and 0.4 eV off on average, and up to 0.9 and 1.2; the surface energy is untested."}, "notes": ["The band edges are the crystal's own, and leave out the face's states in the gap.", "The cut breaks 13.4 Ca–O (2.29 to 2.46 Å) and 4.5 Sn–O (2.12 Å) bonds per nm², for the two new faces together.", "The slab is bare and stoichiometric. A learned potential (PET-OMat) chose its cut and starting positions, from which r²SCAN relaxed it, with its middle held. A reconstruction may have been missed.", "The values leave out spin–orbit coupling.", "The remaining notes are on the crystal's structure and ground state.", "A real form can lie above another if it is made at high pressure or temperature. DFT can also misrank two forms, as r²SCAN puts rutile above anatase, and hcp Co above bcc.", "The gap in r²SCAN is typically 20 to 30% too narrow, by our tests."], "structure": {"cell": {"a": 5.502, "c": 15.3}, "sites": [["Ca", "6c", 0, 0, 0.1376], ["Sn", "6c", 0, 0, 0.3456], ["O", "18f", 0.0195, 0.3885, 0.924]], "relaxed_in": "r²SCAN", "starting_structure": "a measured one from the Crystallography Open Database", "slab": {"atoms": 60, "thickness_A": 17.9, "surface_cell": {"a": 5.5, "b": 8.15, "gamma": 90.0}}}, "values": {"surface_energy_J_per_m2": 1.17, "ionisation_energy_eV": 7.1, "electron_affinity_eV": 3.31, "ionisation_energy_hse06_eV": 7.84, "electron_affinity_hse06_eV": 3.04, "gap_at_face_eV": 3.03, "filled_surface_states_above_valence_top_eV": 0.76, "tensile_surface_stress_averaged_over_directions_N_per_m": 1.5, "outer_atoms_move_out_from_slab_middle_A": {"O": -0.1}}, "measured": ["Measured on CaSnO3 (Pnma): ionisation energy 8.207 eV (film, 17 nm, in situ UPS).", "Measured on CaSnO3 (Pnma): ionisation energy 8.305 eV (film, 12 nm, in situ UPS)."], "ground_state": {"method": "r²SCAN", "program": "dft", "energy_above_hull_meV_per_atom": 13, "magnetic_order": "none"}, "notes_on_the_results": {"notes": ["The remaining notes are on the crystal's structure and ground state.", "The crystal lies 13 meV per atom above another structure of this formula, a measured one (COD 9015404) in space group Pnma."]}, "run_times": {"this_property": ["The learned potential PET-OMat, first guess at the structure, which DFT may not use (10 atoms): 9 s on 4 vCPUs (AMD EPYC).", "The learned potential PET-OMat, screening and relaxations of candidate slabs, 3 runs (at most 128 atoms): from 71 s (1 face) to 4.7 min (14 faces) on 16 vCPUs, summing to 7.3 min.", "r²SCAN relaxation in a fixed cell, 6 runs (cell with vacuum): from 7 s (30 atoms, 9 k-points, 4 steps) to 23 s (60 atoms, 6 k-points, 5 steps) on 16 vCPUs (AMD EPYC), summing to 88 s.", "r²SCAN single point, 7 runs: from 8 s (10 atoms, 80 k-points) to 22 s (40 atoms, 16 k-points, cell with vacuum) on 4 vCPUs (AMD EPYC), summing to 88 s.", "r²SCAN single point, 5 runs (cell with vacuum): from 12 s (40 atoms, 6 k-points) to 27 s (60 atoms, 12 k-points) on 16 vCPUs, summing to 88 s.", "r²SCAN single point with band energies, 3 runs (cell with vacuum): from 17 s (40 atoms, 16 k-points, bands at 14 k-points) to 71 s (60 atoms, 12 k-points, bands at 29 k-points) on 16 vCPUs, summing to 2.3 min.", "r²SCAN single point with band energies, 2 runs (10 atoms, bands at 1 k-point): 5 s (50 k-points) and 6 s (4×4×4 k-mesh) on 4 vCPUs (AMD EPYC).", "HSE06 single point with band energies (10 atoms, 50 k-points, bands at 2 k-points): 14 s on 16 vCPUs (Intel Xeon).", "HSE06 single point, 3 runs (cell with vacuum): from 79 s (30 atoms, 9 k-points) to 8.7 min (40 atoms, 6 k-points) on 16 vCPUs, summing to 14 min.", "Together these used 7.1 vCPU-hours.", "These runs were for 3 cuts of its faces together."]}}